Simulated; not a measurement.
{"reaction": "YCp2(OEt) → YCp2 + OEt", "what": "Loss of OEt from bis(cyclopentadienyl)(ethoxo)yttrium as a radical, in the gas", "ligands": {"Cp": "cyclopentadienyl", "OEt": "ethoxo"}, "about": "Each species is calculated as one uncharged molecule in vacuum, in its lowest form found, whatever its form in a real solid, liquid or vapour. Molecules are chosen to fill series, and some have never been made.", "series": ["Loss of OEt from MCp2(OEt) as a radical, in the gas", "Loss of X from YCp2X as a radical, in the gas", "Loss of OEt from Y(OEt)Z2 as a radical, in the gas"], "method": {"program": "The DFT code, in Gaussian basis sets, with all electrons and scalar relativity (X2C).", "structures": "Shapes, conformers and spins were searched with the learned potential OrbMol-v2. The lowest few of each spin were then relaxed in PBE0-D3(BJ), which also gave the harmonic vibrations. That used x2c-TZVPPall on C and H, and the energies' basis on other atoms.", "energies": "Single points on those structures, each with a search for lower electronic states, in x2c-TZVPPall (quadruple zeta from K on) with added diffuse functions, and with no counterpoise correction. Open shells are unrestricted, and so is a singlet where that lowers it. Each species has the spin that is lowest in ωB97M-V, which is the main method. ωB97M(2) is a double hybrid. Its second-order term can fail badly for a partly filled d shell, above all in the first row.", "CCSD(T)": "On restricted Hartree–Fock orbitals, in x2c-TZVPPall, plus MP2's change on going to x2c-QZVPPall with added diffuse functions. Hf to Hg instead have cc-pwCVTZ-PP and cc-pwCVQZ-PP, with core potentials. The valence is correlated, with any shells just under it, and the rest is frozen. It isn't extrapolated to a complete basis.", "thermal_terms": "An ideal gas at 1 bar, of rigid rotors with PBE0-D3(BJ)'s unscaled harmonic vibrations. The entropy of modes under about 100 cm⁻¹ is damped by Grimme's formula. Only one conformer counts, so entropies and free energies of floppy molecules are rough. All the methods share these terms, and the spin–orbit shift.", "charges_and_bond_orders": "Intrinsic charges and spin populations come from the DFT code's own form of intrinsic atomic orbitals, and bond orders are Wiberg–Mayer indices in similar orbitals.", "spin_orbit_coupling": "Its shift is that of self-consistent two-component PBE0, in a triple-zeta basis with spin–orbit core potentials on heavy atoms. A light degenerate radical has its first-order lowering instead, and a free F, Cl or Br atom has its hydride's shift plus that lowering (an atom's from the DFT code's built-in PBE atom)."}, "check_against_measurements": "This reaction counts as unchecked, as the check had too few cases like it. On 30 measured transition metals' bond enthalpies (nearly all to F, Cl or methyl, and none of them to Zr or Hf), ωB97M-V is off by a mean of 18 kJ/mol (4.8%), and passes the marks that were set beforehand.", "check_of_the_search": "Of 139 random reactions that were searched again, with 2.5 times the effort and other random starts, 0 of 263 species and 2 of 32 saddles came out over 4 kJ/mol lower. The largest fall in a barrier was 41 kJ/mol (13%). The reaction enthalpies moved by a mean of 0.1 kJ/mol (0.04%). That leaves out 1 whose repeat hadn't ended.", "doubts": ["Some of these results are doubtful; see the notes after them."], "products_less_reactants": {"enthalpy_at_298_K_kJ_per_mol": {"ωB97M-V": 481.3, "PBE0-D3(BJ)": 456.8, "r²SCAN-D4": 457.5, "ωB97M(2)": 476.6, "CCSD(T)": 487.6}, "agreement": "The 5 values agree on its sign. They span 31 kJ/mol, or 6% of ωB97M-V's.", "its_parts_kJ_per_mol": {"ωB97M-V electronic energy": 494.2, "spin–orbit shift": 0.0, "PBE0-D3(BJ) zero-point energy": -13.6, "heating to 298 K": 0.7}, "PBE0-D3(BJ)_entropy_at_298_K_J_per_mol_K": 182, "ωB97M-V_Gibbs_energy_at_1_bar_kJ_per_mol": {"298 K": 427, "500 K": 388, "700 K": 349}, "D3(BJ)_dispersion's_part_of_PBE0's_value_kJ_per_mol": 12.9}, "the_broken_bond_in_PBE0-D3(BJ)": {"ligand": "OEt", "distances_Å": {"Y–O": 2.015}, "bond_order": 0.95, "relaxed_force_constant_N_per_m": 288, "ligand's_intrinsic_charge_e": -0.41, "ligand's_Bader_charge_e": -0.73, "electronic_energy_to_part_the_unrelaxed_fragments_kJ_per_mol": 477, "their_relaxation_afterwards_kJ_per_mol": {"the rest": -3, "the ligand": -5}}, "ceilings_on_the_rate": {"method": "A rough ceiling, as no path was searched: the equilibrium constant, times the rate at which the two products would rejoin if every collision of hard spheres 5 Å across did so, and at most kT/h. A barrier to rejoining, a change of spin or the need to line up makes the real rate lower, perhaps by powers of ten. It's the forward rate alone, in the high-pressure limit, so a small molecule at a reactor's pressure can be far slower, and a surface far faster. The rates aren't checked against measurements, and an error of 10 kJ/mol changes one 8-fold at 300 °C. The methods share their entropies, whose error can be tenfold too, and isn't in the spread.", "200 °C": {"log10_of_the_rate_per_s": {"ωB97M-V": -33.6, "PBE0-D3(BJ)": -30.9, "r²SCAN-D4": -31.0, "ωB97M(2)": -33.1, "CCSD(T)": -34.3}, "spread_across_methods_in_powers_of_ten": 3.4, "in_ωB97M-V": {"set_by": "the products' parting", "ΔH_kJ_per_mol": 480, "log10_of_the_prefactor_of_exp(−ΔH/RT)_per_s": 19.4}}, "300 °C": {"log10_of_the_rate_per_s": {"ωB97M-V": -24.3, "PBE0-D3(BJ)": -22.1, "r²SCAN-D4": -22.1, "ωB97M(2)": -23.9, "CCSD(T)": -24.9}, "spread_across_methods_in_powers_of_ten": 2.8, "in_ωB97M-V": {"set_by": "the products' parting", "ΔH_kJ_per_mol": 479, "log10_of_the_prefactor_of_exp(−ΔH/RT)_per_s": 19.4}}, "400 °C": {"log10_of_the_rate_per_s": {"ωB97M-V": -17.7, "PBE0-D3(BJ)": -15.8, "r²SCAN-D4": -15.9, "ωB97M(2)": -17.4, "CCSD(T)": -18.2}, "spread_across_methods_in_powers_of_ten": 2.4, "in_ωB97M-V": {"set_by": "the products' parting", "ΔH_kJ_per_mol": 478, "log10_of_the_prefactor_of_exp(−ΔH/RT)_per_s": 19.3}}}, "species": [{"species": "YCp2(OEt)", "name": "bis(cyclopentadienyl)(ethoxo)yttrium", "formula": "C12H15OY", "spin": "singlet", "starts_relaxed": {"by the learned potential": 32, "by DFT, until clearly higher": 3}, "in_PBE0-D3(BJ)": {"bonds_to_the_centre": [{"ligand": "Cp", "count": 1, "binds": "by 5 of its 5 possible donor atoms", "distances_Å": {"Y–C": [2.635, 2.636, 2.644, 2.644, 2.666]}, "sum_of_those_bonds'_orders": 0.96, "ligand's_intrinsic_charge_e": -0.44}, {"ligand": "Cp", "count": 1, "binds": "by 5 of its 5 possible donor atoms", "distances_Å": {"Y–C": [2.637, 2.64, 2.645, 2.647, 2.65]}, "sum_of_those_bonds'_orders": 0.97, "ligand's_intrinsic_charge_e": -0.44}, {"ligand": "OEt", "count": 1, "distances_Å": {"Y–O": 2.015}, "bond_order": 0.95, "relaxed_force_constant_N_per_m": 288, "ligand's_intrinsic_charge_e": -0.41}], "angles_degrees": {"Cp–Y–Cp": [130], "Cp–Y–O": [115]}, "centre's_charge_e": {"intrinsic": 1.3, "Bader": 2.04}, "dipole_moment_D": 0.02, "highest_filled_level_eV": -6.2, "orbital_gap_eV": 5.0, "zero_point_energy_kJ_per_mol": 621.8, "entropy_at_298_K_J_per_mol_K": 523, "strongest_harmonic_infrared_bands_[cm⁻¹,km/mol]": [[793, 414], [1038, 71], [1210, 471], [2974, 123], [3118, 82]], "atoms_Å": "Y 0.000 0.000 0.000; C -2.016 1.027 1.351; C -0.861 1.590 1.918; C -0.152 0.560 2.579; C -0.884 -0.635 2.434; C -2.027 -0.354 1.661; H -2.762 1.557 0.776; H -0.564 2.626 1.850; H 0.767 0.677 3.136; H -0.610 -1.600 2.834; H -2.799 -1.061 1.389; C 1.383 -1.423 -1.751; C 2.202 -1.314 -0.612; C 1.604 -2.058 0.432; C 0.412 -2.617 -0.062; C 0.269 -2.216 -1.410; H 1.562 -0.956 -2.708; H 3.140 -0.779 -0.555; H 2.002 -2.188 1.428; H -0.271 -3.247 0.488; H -0.536 -2.498 -2.074; C 0.886 2.070 -3.503; C 0.101 2.513 -2.283; O 0.026 1.521 -1.321; H 0.416 1.200 -3.965; H 0.937 2.868 -4.247; H 1.906 1.797 -3.222; H -0.911 2.812 -2.593; H 0.570 3.413 -1.858"}}, {"species": "YCp2", "name": "bis(cyclopentadienyl)yttrium", "formula": "C10H10Y", "spin": "doublet", "⟨S²⟩_in_ωB97M-V": 0.751, "starts_relaxed": {"by the learned potential": 32, "by DFT, until clearly higher": 3}, "in_PBE0-D3(BJ)": {"bonds_to_the_centre": [{"ligand": "Cp", "count": 2, "binds": "by 5 of its 5 possible donor atoms", "distances_Å": {"Y–C": [2.611, 2.612, 2.614, 2.622, 2.627]}, "sum_of_those_bonds'_orders": 1.11, "ligand's_intrinsic_charge_e": -0.4}], "angles_degrees": {"Cp–Y–Cp": [136]}, "centre's_charge_e": {"intrinsic": 0.79, "Bader": 1.38}, "centre's_intrinsic_spin_population": 0.97, "dipole_moment_D": 0.14, "highest_filled_level_eV": -3.43, "orbital_gap_eV": 1.95, "zero_point_energy_kJ_per_mol": 439.0, "entropy_at_298_K_J_per_mol_K": 425, "strongest_harmonic_infrared_bands_[cm⁻¹,km/mol]": [[788, 168], [795, 180], [851, 52], [1038, 49], [3229, 101]], "atoms_Å": "Y 0.000 0.000 0.000; C 0.299 0.209 -2.585; C 0.656 -1.117 -2.268; C 1.850 -1.074 -1.516; C 2.226 0.276 -1.367; C 1.263 1.071 -2.023; H -0.562 0.514 -3.163; H 0.127 -2.008 -2.573; H 2.388 -1.929 -1.133; H 3.102 0.641 -0.851; H 1.276 2.148 -2.100; C -2.515 0.608 -0.362; C -2.476 -0.087 0.864; C -1.775 0.711 1.792; C -1.385 1.902 1.142; C -1.846 1.837 -0.189; H -2.990 0.266 -1.269; H -2.919 -1.052 1.060; H -1.582 0.462 2.825; H -0.852 2.728 1.589; H -1.716 2.599 -0.943"}}, {"species": "OEt", "name": "ethoxyl radical", "formula": "C2H5O", "smiles": "CC[O]", "spin": "doublet", "⟨S²⟩_in_ωB97M-V": 0.754}], "notes_on_the_results": {"doubts": ["The DFT code warned of YCp2 in CCSD(T) (large singles), so that method's value is less sure."]}, "run_times": ["search over shapes, conformers and spins, with the learned potential OrbMol-v2, 3 runs (8 to 29 atoms): 22 to 251 s each on 4 vCPUs (AMD EPYC).", "PBE0-D3(BJ) relaxations and vibrations, in the DFT code (29 atoms): 671 s on 16 vCPUs (AMD EPYC).", "single points in four functionals, with PBE0's charges and bond orders, in the DFT code (29 atoms): 298 s on 16 vCPUs (AMD EPYC).", "PBE0-D3(BJ) relaxations and vibrations, in the DFT code (21 atoms): 814 s on 8 vCPUs (AMD EPYC).", "single points in four functionals, with PBE0's charges and bond orders, in the DFT code (21 atoms): 491 s on 8 vCPUs (AMD EPYC).", "PBE0-D3(BJ) relaxations and vibrations, in the DFT code (8 atoms): 45 s on 4 vCPUs (AMD EPYC).", "single points in four functionals, with PBE0's charges and bond orders, in the DFT code (8 atoms): 31 s on 4 vCPUs (AMD EPYC).", "PBE0 single points without and with spin–orbit coupling, in the DFT code, 2 runs (21 to 29 atoms): 70 to 301 s each on 8 vCPUs (AMD EPYC).", "CCSD(T) in a triple-zeta basis, and MP2 in a quadruple-zeta one, in the DFT code, 2 runs (21 to 29 atoms): 80 to 146 s each on one H200.", "PBE0 single points without and with spin–orbit coupling, in the DFT code (8 atoms): 19 s on 4 vCPUs (AMD EPYC).", "CCSD(T) in a triple-zeta basis, and MP2 in a quadruple-zeta one, in the DFT code (8 atoms): 27 s on 8 vCPUs (AMD EPYC).", "PBE0-D3(BJ) single points of the two unrelaxed fragments, in the DFT code (21 atoms): 31 s on 8 vCPUs (AMD EPYC)."]}